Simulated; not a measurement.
{"formula": "Mg6In5", "space_group": "Cmmm", "property": "Bader charges", "method": {"name": "r²SCAN, with Bader's analysis of the density", "program": "our DFT code", "known_error": "In our tests on over 100 crystals, our DFT code's and VASP's mean charges of an element differed by 0.01 e in the median, and by about 0.3 e at most, in perchlorates, where our DFT code's match a calculation with all the electrons."}, "notes": ["Sites are numbered by element in the order of the structure's list, and are given only where an element's atoms differ by 0.05 e or more.", "A Bader charge is not an oxidation state: in a salt it's usually smaller, and in an alloy it also counts how the atoms share the space.", "Our own script averages the atoms' charges, and gives any maximum of the density on a bond between two like atoms of a non-metal or metalloid to those atoms.", "Electrons between the atoms, as in an electride, count as an atom's unless the density has a maximum there."], "values": {"mean_charges_e": {"Mg": 1.37, "In": -1.64}, "charges_of_unlike_sites_e": {"Mg1": 1.33, "Mg2": 1.39, "In1": -1.68, "In2": -1.28, "In3": -1.99}, "mean_basin_volumes_Å3": {"Mg": 9.4, "In": 41.2}}, "structure": {"cell": {"a": 4.543, "b": 13.572, "c": 8.518}, "sites": [["Mg", "4k", 0, 0, 0.2671], ["Mg", "8n", 0, 0.3347, 0.2564], ["In", "2b", 0.5, 0, 0], ["In", "4i", 0, 0.1681, 0], ["In", "4j", 0, 0.1669, 0.5]], "relaxed_in": "r²SCAN", "starting_structure": "a calculated one from the Alexandria database"}, "ground_state": {"method": "r²SCAN", "program": "our DFT code", "energy_above_hull_meV_per_atom": 54, "magnetic_order": "none"}, "notes_on_the_results": {"notes": ["The remaining notes are on the crystal's structure and ground state.", "The crystal's relaxation began in space group C2/m with 11 atoms in the primitive cell, and ended within 0.03 Å of the higher symmetry of space group Cmmm."]}, "run_times": {"this_property": ["Our DFT code, r²SCAN single point with Bader charges (11 atoms, 324 k-points): 58 s on 4 vCPUs (Intel Xeon)."]}}